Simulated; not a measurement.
{"formula": "In7Ga", "space_group": "Fm-3m", "property": "optical response and colour of a metal", "method": {"name": "r²SCAN", "program": "dft", "known_error": "In our tests on 21 metals, its reflectance near 633 nm missed the measured one by 4 percentage points in the median, but by 19 to 28 in copper, TiN and AuAl₂, and in an earlier test by 38 in VN."}, "notes": ["The spectrum is that of independent particles, without local fields or spin–orbit coupling. The free electrons' damping isn't calculated, but taken as 0.1 eV. The transitions between bands are smeared by 0.1 eV, and their lifetimes, which would smooth peaks and dips, are left out.", "A reflectance is a flat surface's at normal incidence, and the colour is that of its mirror reflection in daylight. They and ε are means over polarisations. The film is free-standing and has that mean ε, and the sunlight is AM1.5G. The sphere is far smaller than the wavelength, and a value for a range is a mean over photon energy.", "The lowest plasmon is taken as the first energy at which ε₁ rises through zero with an ε₂ under 2, or under 5 if that zero is sharp. The strongest peak of energy loss can lie far higher. Over 8 eV ε₁ often grazes zero, so the plasmon can be many eV wide, and another zero could have counted. Its energy hasn't been tested against measurement."], "values": {"unscreened_plasma_energy_of_free_electrons_eV": 9.83, "lowest_plasmon_eV": 11.29, "interband_onset_eV": null, "reflectance_percent": {"450 nm": 90, "550 nm": 89, "633 nm": 90, "650 nm": 90}, "permittivity_at_633_nm": {"ε1": -43, "ε2": 16}, "interband_ε2": {"0.5 eV": 78, "0.75 eV": 33, "1 eV": 25, "1.25 eV": 27, "1.5 eV": 42, "2 eV": 14, "3 eV": 4.4, "5 eV": 0.92}, "plasmonic_quality_−ε1/ε2_at_633_nm": 2.6, "colour_CIELAB": {"L*": 96, "a*": 1, "b*": -1, "C*": 1}, "sunlight_absorbed_by_an_opaque_piece_percent": 10, "daylight_through_a_10_nm_film_percent": 13, "absorption_of_a_small_sphere_in_water_um2_per_um3": {"400 to 700 nm": 3.5, "700 to 1350 nm": 1.2}, "mean_interband_ε2_from_800_to_2500_nm": 34}, "structure": {"cell": {"a": 9.314}, "sites": [["In", "4a", 0, 0, 0], ["In", "24d", 0, 0.25, 0.25], ["Ga", "4b", 0.5, 0.5, 0.5]], "relaxed_in": "r²SCAN", "starting_structure": "a calculated one from the Alexandria database"}, "ground_state": {"method": "r²SCAN", "program": "dft", "energy_above_hull_meV_per_atom": 50, "magnetic_order": "none"}, "notes_on_the_results": {"notes": ["With the transitions between bands, the lowest plasmon lies at 11.29 eV, where the mean ε₁ rises through zero and ε₂, with the free electrons' part, is 0.06.", "Up to 8 eV, the mean ε₂ of the transitions between bands has a local peak of 43 at 1.5 eV. It is already over 1 at 0.3 eV, the lowest energy that is looked at, so no onset is given. A clear window, in which it stays under 1 just above the plasmon, is looked for only where the plasmon lies under 5 eV.", "Between 0.5 and 5 eV, a small sphere of it in water absorbs with its most prominent peak at 1.48 eV, where its cross-section for each volume is 1.9 μm² per μm³ and ε is −45 + 43i. By 5 eV that cross-section has risen further, to 62. The sphere's plasmon needs ε₁ near −3.5 and a small ε₂."]}, "run_times": {"this_property": ["r²SCAN single point with independent-particle optics (8 atoms, 7×7×7 k-mesh, 112 bands, k·p interpolation between the k-points): 50 s on 4 vCPUs (AMD EPYC)."]}}